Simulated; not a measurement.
{"formula": "BaAg4Br6", "space_group": "I-42m", "property": "relaxed structure and formation energy", "method": {"name": "r²SCAN+rVV10", "program": "dft"}, "notes": ["A learned potential took the relaxation's first steps, and DFT finished it. No distortion of lower symmetry was looked for, except any that an order of spins or orbitals brings, so the crystal may be unstable against one.", "The hull is built from a list of measured and predicted phases of these elements, in the same method. Most of those were relaxed by a learned potential and then loosely by DFT, which in a few left the potential's cell as it was.", "In our tests the cohesive energies of 22 transition metals missed by 0.4 eV per atom on average, and a compound carries its elements' errors in proportion.", "A label such as Br1 counts that element's sites, in the structure's order.", "Our list of phases has no other structure of this formula, so none was compared.", "r²SCAN+rVV10 puts Cu's and Ag's filled d levels too high, so such a compound's gap is typically 1 to 2 eV too narrow, and can close."], "structure": {"cell": {"a": 5.557, "c": 21.428}, "sites": [["Ag", "8i", 0.181, 0.181, 0.3304], ["Ba", "2a", 0, 0, 0], ["Br", "4e", 0, 0, 0.2271], ["Br", "8h", 0, 0.5, 0.0868]], "relaxed_in": "r²SCAN+rVV10", "before_relaxation": {"source": "a calculated one from the Alexandria database", "space_group": "I-42m", "cell": {"a": 5.723, "c": 21.605}, "sites": [["Ag", "8i", 0.1858, 0.1858, 0.3315], ["Ba", "2a", 0, 0, 0], ["Br", "4e", 0, 0, 0.2303], ["Br", "8h", 0, 0.5, 0.0867]]}}, "values": {"formation_energy_eV_per_atom": -0.954, "energy_above_hull_meV_per_atom": 60, "cohesive_energy_eV_per_atom": 3.12, "band_gap_eV": 2.19, "gap_is_direct": true, "least_direct_gap_eV": 2.19, "density_g_per_cm3": 5.26, "volume_Å3_per_atom": 30.07, "magnetic_order": "none", "dimensions_of_bonding": 3, "is_polar": false, "nearest_neighbours_Å": {"Ag–Br": 2.63, "Ba–Br": 3.34}, "neighbours": {"Ag": "4 Br (1 at 2.63, 2 at 2.70 and 1 at 2.79 Å) and 1 Ag at 2.84 Å [AgBr₄, with angles of 93, 96, 97 and 131°]", "Ba": "8 Br at 3.34 Å [BaBr₈ cube]", "Br1": "4 Ag (2 at 2.63 and 2 at 2.79 Å)", "Br2": "2 Ag at 2.70 Å (98° apart) and 2 Ba at 3.34 Å"}, "lowest_mixture_of_other_formulas": [{"formula": "AgBr", "space_group": "Fm-3m", "share_of_atoms": 0.727, "formation_energy_eV_per_atom": -0.436, "structure_is_from": "the Materials Project"}, {"formula": "BaBr2", "space_group": "Pnma", "share_of_atoms": 0.273, "formation_energy_eV_per_atom": -2.556, "structure_is_from": "the Materials Project"}], "energy_above_that_mixture_meV_per_atom": 60}, "notes_on_the_results": {"notes": ["Through its 4 Br, Ag shares an edge with 1 Ba, and corners with 8 Ag (Ag–Br–Ag 65 to 128°) and 2 Ba. Through its 8 Br, Ba shares edges with 4 Ag and 4 Ba, and corners with 8 Ag.", "The formation energy is relative to fcc Ag, bcc Ba and solid Br₂.", "The relaxed crystal is itself among the listed phases, one from Alexandria.", "No moments survive from a start with parallel spins.", "The band gap is direct, at Γ."], "on_the_method": {"known_error": "On compounds with a large volume per atom in our tests, it missed measured formation enthalpies by 0.06 eV per atom and volumes by 1.7% on average. Its competing phases and elements may have used any of our builds. Put on one zero, their energies agreed within 0.13 meV per atom in nine of ten, but about one magnetic run in fifty ended in another state."}}, "run_times": {"relaxation_and_ground_state": ["The learned potential PET-MAD, first guess at the structure, which DFT may not use (11 atoms): 12 s on 4 vCPUs (AMD EPYC).", "r²SCAN+rVV10 single point, 2 runs (11 atoms): 22 s (147 k-points) and 33 s (32 k-points, spin-polarised) on 4 vCPUs (Intel Xeon).", "r²SCAN+rVV10 relaxation (11 atoms, 32 k-points, 4 steps): 21 s on 4 vCPUs (Intel Xeon).", "r²SCAN+rVV10 single point with band energies (11 atoms, 32 k-points, bands at 49 k-points): 5 s on 16 vCPUs (AMD EPYC).", "r²SCAN+rVV10 single point with band energies (11 atoms, 32 k-points, bands at 3 k-points): 12 s on 4 vCPUs (Intel Xeon).", "Together these used 8.0 vCPU-minutes."]}}